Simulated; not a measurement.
{"formula": "Rb2GdYSe4", "space_group": "P-3m1", "property": "effective masses", "method": {"name": "r²SCAN+rVV10 without spin–orbit coupling or phonons, as the bare bands' conductivity masses, averaged over each edge's carriers at 300 K", "program": "The DFT code and BoltzTraP2 26.3.1", "known_error": "We have no test on magnets, whose masses depend strongly on the functional."}, "notes": ["A carrier's mass is the harmonic mean over directions.", "The distance to the next band is the least at one k-point, among the states within 0.1 eV of the edge.", "The masses are averaged over magnetic domains.", "Spin–orbit coupling on its heavy atoms can change the masses markedly.", "The moments are held in their order, which a real crystal may have lost at 300 K. Another order, even of nearly the same energy, can halve or double a heavy mass.", "Values are capped at 50 mₑ. A heavier mass is only rough, and the interpolation's noise can make it far too light.", "The remaining notes are on the crystal's structure and ground state.", "The gap in r²SCAN+rVV10 is typically 20 to 30% too narrow, by our tests.", "r²SCAN+rVV10 can choose the wrong magnetic order, or give one to a crystal that really has none."], "structure": {"cell": {"a": 4.215, "c": 15.823}, "sites": [["Rb", "2d", "1/3", "2/3", 0.2509], ["Gd", "1a", 0, 0, 0], ["Y", "1b", 0, 0, 0.5], ["Se", "2d", "1/3", "2/3", 0.5983], ["Se", "2d", "1/3", "2/3", 0.8999]], "relaxed_in": "r²SCAN+rVV10", "starting_structure": "a calculated one from the Open Quantum Materials Database"}, "values": {"electron_mass_mₑ": 0.66, "electron_masses_by_direction_mₑ": {"in the ab plane": 0.59, "along c": 0.86}, "electron_density_of_states_mass_mₑ": 1.2, "effective_density_of_conduction_states_at_300_K_per_cm3": 3.1e+19, "distance_to_the_next_conduction_band_of_its_spin_eV": 0.03, "hole_mass_mₑ": 0.95, "hole_masses_by_direction_mₑ": {"in the ab plane": 0.64, "along c": "over 50"}, "hole_density_of_states_mass_mₑ": 2.8, "effective_density_of_valence_states_at_300_K_per_cm3": 1.2e+20, "distance_to_the_next_valence_band_of_its_spin_eV": 0.0}, "ground_state": {"method": "r²SCAN+rVV10", "program": "dft", "energy_above_hull_meV_per_atom": 2, "magnetic_order": "antiferromagnetic"}, "notes_on_the_results": {"notes": ["Holes: 0.64 mₑ in the ab plane and over 110 along c, with a harmonic mean of 0.95. Their density-of-states mass, with all bands and valleys, is 2.79 mₑ. Two bands of one spin meet at the edge, to within 5 meV.", "The magnetic cell is twice as large as the crystal's primitive cell. That folds the bands, so the next band can be the same one, brought from another wavevector."]}, "run_times": {"this_property": ["r²SCAN+rVV10 single point with band energies, 6 runs (16 atoms, 144 k-points, spin-polarised): from 25 s (bands at 36 k-points) to 2.5 min (bands at 320 k-points) on 16 vCPUs, summing to 7.9 min.", "BoltzTraP2, band interpolation and Boltzmann transport (16 atoms, 20 bands, 749 irreducible k-points): 29 s on 4 vCPUs (AMD EPYC).", "Together these used 2.1 vCPU-hours."]}}